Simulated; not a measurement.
{"formula": "Ni(OH)2", "space_group": "P-3m1", "property": "dielectric response", "method": {"name": "r²SCAN+U+rVV10 (U = 2.4 eV on Ni) finite displacements for the vibrations and the Born charges, by forces and Berry phases, and HSE06 perturbation theory for the electronic permittivity, at 0 K, in its magnetic order", "program": "dft", "known_error": "In our tests of this method on magnetic insulators in which HSE06 gave a value, most of them with a U, the electronic permittivity was typically 5% from the measured one (12 crystals, whose mean errors reached 10%), and the static one typically 7% (15, many measured at room temperature, whose mean errors reached 21%), but no tested crystal was molecular or hydrogen-bonded or was made of layers or chains."}, "notes": ["Perturbation theory here doesn't take r²SCAN with spin, so the electronic permittivity is HSE06's, on the same structure.", "Harmonic stretches of bonds to H lie several per cent above the real ones.", "Any group that turns in the real crystal, and would add to the static permittivity, is held here in one orientation.", "The indices and the reflectance, at normal incidence, hold well below the gap and above the vibrations, and the polarisability is by Clausius and Mossotti's relation. A single permittivity is a mean over directions, and the single index and the reflectance follow from the mean electronic permittivity. The principal indices are listed lowest first, and the birefringence is their spread.", "Tensors have x along a and y in the plane of a and b, and a Born tensor is that of the atom at its site's listed position, with a row for each direction of the field.", "The listed frequencies are harmonic, at Γ and transverse, with each degenerate set given once. Stability away from Γ wasn't calculated.", "The remaining notes are on the crystal's structure and ground state.", "In our tests on oxides of divalent Mn or Ni, the gap in r²SCAN with a U was mostly too narrow, by up to 1.8 eV.", "r²SCAN+U+rVV10 can choose the wrong magnetic order, or give one to a crystal that really has none."], "structure": {"cell": {"a": 3.124, "c": 4.474}, "sites": [["Ni", "1a", 0, 0, 0], ["O", "2d", "1/3", "2/3", 0.2267], ["H", "2d", "1/3", "2/3", 0.4421]], "relaxed_in": "r²SCAN+U+rVV10 (U = 2.4 eV on Ni)", "starting_structure": "a calculated one from the Materials Project"}, "values": {"static_permittivity": 5.91, "electronic_permittivity": 3.16, "ionic_permittivity": 2.75, "refractive_index": 1.78, "principal_refractive_indices": [1.749, 1.794, 1.794], "birefringence": 0.044, "reflectance_below_the_gap": 0.079, "electronic_polarisability_Å3_per_formula_unit": 3.78, "static_permittivity_tensor": [[6.85, 0, 0], [0, 6.85, 0], [0, 0, 4.04]], "electronic_permittivity_tensor": [[3.22, 0, 0], [0, 3.22, 0], [0, 0, 3.06]], "born_charges_e": [{"site": "Ni", "mean": 1.97, "tensor": [[2.14, 0, 0], [0, 2.14, 0], [0, 0, 1.63]]}, {"site": "O", "mean": -1.4, "tensor": [[-1.46, 0, 0], [0, -1.46, 0], [0, 0, -1.28]]}, {"site": "H", "mean": 0.41, "tensor": [[0.39, 0, 0], [0, 0.39, 0], [0, 0, 0.47]]}], "infrared_active_frequencies_cm-1": [355, 423, 514, 3766], "permittivity_that_each_adds": [0.63, 0.31, 1.8, 0.02], "other_optical_frequencies_cm-1": [329, 468, 926, 3725], "highest_polar_longitudinal_frequency_cm-1": 3798}, "measured": ["The measured highest infrared-active phonon that isn't an LO mode is 3639 cm⁻¹, at 295 K, by infrared spectroscopy (quoted by Mockenhaupt, thesis, 1999).", "A measured frequency includes anharmonicity, which a harmonic one leaves out, and a mode that the measurement doesn't see can lie higher.", "Measured: highest zone-centre phonon 3634 cm⁻¹ (powder, FTIR spectroscopy).", "Measured: refractive index 1.759 (at 589 nm, in the basal plane, immersion).", "Measured: refractive index 1.76 (theophrastite, at 589 nm, along c, approximate).", "Measured: refractive index 1.76 (at 589 nm, in the basal plane)."], "ground_state": {"method": "r²SCAN+U+rVV10", "program": "dft", "energy_above_hull_meV_per_atom": 0, "magnetic_order": "antiferromagnetic"}, "notes_on_the_results": {"notes": ["Of the 2.75 that the ions add to the mean permittivity, 1.80 comes from the vibration at 514 cm⁻¹ (kinetic energy 81% H and 17% O), 0.63 from that at 355 cm⁻¹ (49% O, 35% Ni and 17% H) and 0.31 from that at 423 cm⁻¹ (60% O and 37% Ni). The polar vibrations' mean frequency, weighted by what each adds and taken over inverse squares, is 451 cm⁻¹.", "The lowest optical vibration's kinetic energy is 98% O, and the highest one's 94% H.", "The structure's symmetry forbids piezoelectricity.", "For comparison, the crystal was relaxed again and calculated wholly in PBEsol, with a U of 6.2 eV on Ni, without dispersion forces. Its volume there is 0.3% larger. Its gap on the k-mesh is then 3.30 eV. That gives a mean electronic permittivity of 3.52 and a static one of 6.54, with the lowest vibration at 317 cm⁻¹. That relaxation, and any run in PBEsol with phonons or Berry phases, count in this record's times, but not in its values."]}, "run_times": {"this_property": ["r²SCAN+U+rVV10 finite-difference Γ-point phonons with their ground state (10 atoms, 144 k-points, spin-polarised): 5.6 min on 16 vCPUs (Intel Xeon).", "r²SCAN+U+rVV10 single point with Berry-phase polarisation, 6 runs (10 atoms, 192 k-points, spin-polarised): 19 to 98 s each on 4 vCPUs, summing to 5.2 min.", "HSE06 single point (10 atoms, 36 k-points, spin-polarised): 8 s on 16 vCPUs (AMD EPYC).", "HSE06 DFPT permittivity and Born charges with their ground state (10 atoms, 36 k-points, 36-point k-mesh for the field's response in a reduced basis, 640-point k-mesh for the sum of the electric susceptibility, 4×4×4 k-mesh for the exact exchange in that response, spin-polarised): 19 min on 32 vCPUs (AMD EPYC).", "PBEsol+U single point (10 atoms, 144 k-points, spin-polarised): 3 s on 4 vCPUs (AMD EPYC 9R45).", "PBEsol+U relaxation, 2 runs (10 atoms, spin-polarised): 8 s (576 k-points, 2 steps) and 9 s (144 k-points, 9 steps) on 4 vCPUs.", "PBEsol+U single point with band energies, 2 runs (10 atoms, 576 k-points, spin-polarised): 6 s (bands at 17 k-points) and 9 s (bands at 122 k-points) on 4 vCPUs.", "PBEsol+U DFPT Γ-point phonons, permittivity and Born charges with their ground state (10 atoms, 144 k-points, 192-point k-mesh for the field's response in a reduced basis, 1,600-point k-mesh for the sum of the electric susceptibility, spin-polarised): 3.3 min on 4 vCPUs (Intel Xeon 6975P-C).", "Together these used 12 vCPU-hours."]}}